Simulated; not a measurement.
{"formula": "SrPd", "space_group": "Pnma", "property": "optical response and colour of a metal", "method": {"name": "r²SCAN", "program": "dft", "known_error": "In our tests on 21 metals, its reflectance near 633 nm missed the measured one by 4 percentage points in the median, but by 19 to 28 in copper, TiN and AuAl₂, and in an earlier test by 38 in VN."}, "notes": ["The spectrum is that of independent particles, without local fields or spin–orbit coupling. The free electrons' damping isn't calculated, but taken as 0.1 eV. The transitions between bands are smeared by 0.1 eV, and their lifetimes, which would smooth peaks and dips, are left out.", "A reflectance is a flat surface's at normal incidence, and the colour is that of its mirror reflection in daylight. They and ε are means over polarisations. The film is free-standing and has that mean ε, and the sunlight is AM1.5G. The sphere is far smaller than the wavelength, and a value for a range is a mean over photon energy."], "caution": "Some of these results are doubtful; see the notes after them.", "values": {"unscreened_plasma_energy_of_free_electrons_eV": null, "polarisation_of_plasmon_and_onset": "none, as they are those of the mean ε", "lowest_plasmon_eV": null, "interband_onset_eV": null, "reflectance_percent": {"450 nm": 42, "550 nm": 44, "633 nm": 47, "650 nm": 49}, "permittivity_at_633_nm": {"ε1": -1.2, "ε2": 10}, "interband_ε2": {"0.5 eV": 50, "0.75 eV": 41, "1 eV": 33, "1.25 eV": 25, "1.5 eV": 16, "2 eV": 10, "3 eV": 7.6, "5 eV": 4.0}, "plasmonic_quality_−ε1/ε2_at_633_nm": 0.12, "colour_CIELAB": {"L*": 72, "a*": 2, "b*": 3, "C*": 4}, "sunlight_absorbed_by_an_opaque_piece_percent": 48, "daylight_through_a_10_nm_film_percent": 41, "width_of_hyperbolic_range_eV": 0.0, "absorption_of_a_small_sphere_in_water_um2_per_um3": {"400 to 700 nm": 25, "700 to 1350 nm": 6.9}, "mean_interband_ε2_from_800_to_2500_nm": 32}, "structure": {"cell": {"a": 7.993, "b": 4.505, "c": 6.037}, "sites": [["Sr", "4c", 0.1824, 0.25, 0.1308], ["Pd", "4c", 0.0347, 0.25, 0.6244]], "relaxed_in": "r²SCAN", "starting_structure": "a calculated one from the Alexandria database"}, "ground_state": {"method": "r²SCAN", "program": "dft", "energy_above_hull_meV_per_atom": 8, "magnetic_order": "none"}, "notes_on_the_results": {"notes": ["In this method it is a semimetal, whose few free carriers depend on how the Fermi level is smeared. Their plasma energy comes out about 1.5 eV (1.4 along a, 1.5 along b and 1.6 along c), which is too rough to count as a value, and the plasmon gets none either.", "The mean ε₂ of the transitions between bands is already over 1 at 0.3 eV, the lowest energy that is looked at, so no onset is given.", "At 633 nm, by axis, ε is −0.03 + 12i along a, −5.9 + 8.6i along b and 2.2 + 9.9i along c. Depending on the polarisation, it reflects 46% along a, 58% along b and 38% along c, a contrast of 20 points.", "The absorption of a small sphere of it in water has no strong, clear peak between 0.5 and 5 eV, but rises to 127 μm² per μm³ by 5 eV. The sphere's plasmon needs ε₁ near −3.5 and a small ε₂.", "From 1.47 eV to 3.63 eV, ε₁ is negative for one polarisation and positive for another, and that is the widest of several such stretches. But to count as hyperbolic it has to be larger in size than ε₂ in both, and no such range is 0.05 eV wide. Within that stretch it comes nearest at 2.08 eV, where ε is −0.42 + 11i along a, −4.0 + 8.4i along b and 3.1 + 11i along c.", "The remaining notes are on the crystal's structure and ground state.", "The crystal lies 8 meV per atom above another structure of this formula, one from the Materials Project in space group Cmcm."]}, "run_times": {"this_property": ["r²SCAN single point with independent-particle optics (8 atoms, 280 k-points, 140-point k-mesh for the optics, 156 bands, k·p interpolation between the k-points): 76 s on 4 vCPUs (AMD EPYC)."]}}